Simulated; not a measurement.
{"formula": "SrAu2Ga", "space_group": "Pnma", "property": "Mössbauer parameters", "of": {"nucleus": "197Au"}, "method": {"name": "r²SCAN", "program": "dft", "known_error": "Those of linear gold(I) were 11 to 38% too small, and those of square-planar gold(III) up to 1.9 mm/s off, most of all where the measured one is near zero."}, "notes": ["Spin–orbit coupling is left out, which can move the gradients at and beside Au. In our tests it moved some heavy elements' by next to nothing, and Bi's in Bi₂Se₃ by over half.", "The line was fitted to shifts from −1.47 to +2.45 mm/s, so one outside that range may be further off."], "caution": "The crystal's structure or ground state is in some doubt; see the notes after the results.", "structure": {"cell": {"a": 7.959, "b": 7.157, "c": 6.225}, "sites": [["Sr", "4c", 0.0222, 0.25, 0.1492], ["Au", "8d", 0.1807, 0.0538, 0.5796], ["Ga", "4c", 0.3664, 0.25, 0.8567]], "relaxed_in": "r²SCAN", "starting_structure": "a calculated one from the Alexandria database"}, "values": {"sites": {"Au": {"isomer_shift_mm_per_s": null, "quadrupole_splitting_mm_per_s": -3.18, "Vzz_1e21_V_per_m2": -27.9, "asymmetry": 0.69, "Vzz_axis": "towards a neighbouring Ga"}}}, "ground_state": {"method": "r²SCAN", "program": "dft", "energy_above_hull_meV_per_atom": 30, "magnetic_order": "none"}, "notes_on_the_results": {"notes": ["The parameters are for atoms at rest. Velocities are for the γ ray of 77.3 keV. The splitting has the sign of eQVzz, for the ground level's tabulated quadrupole moment Q of +547 mb (Stone, IAEA, INDC(NDS)-0833, 2021).", "At Au the isomer shift comes out as +4.19 mm/s.", "By Löwdin's projections in the DFT code, Au's d orbitals hold 9.64 electrons, and dxy + dx²−y² − (dxz + dyz)/2 − dz² is +0.07, with z along the axis of Vzz. These counts move charge from anions to cations, so they compare only between sites with like neighbours, and to about 0.03 electron. A positive imbalance makes Vzz more positive, but uneven p orbitals, which aren't counted, often outweigh it.", "The isomer shift is against a source in Pt, from the density at the nucleus by a straight line that is fitted to the measured shifts of 12 sites. It misses those by nearly a fifth of their range, so the shift isn't given as a value.", "The remaining notes are on the crystal's structure and ground state.", "Learned potentials relaxed some other structures of this formula and put them higher, and DFT didn't calculate them, so one may still be lower."]}, "run_times": {"this_property": ["r²SCAN single point with electric field gradients (16 atoms, 560 k-points): 4.0 min on 4 vCPUs (Intel Xeon).", "r²SCAN single point with electric field gradients on a coarser k-mesh as a check (16 atoms, 280 k-points): 2.9 min on 4 vCPUs (Intel Xeon).", "r²SCAN single point (16 atoms, 280 k-points): 40 s on 16 vCPUs (Intel Xeon).", "Together these used 38 vCPU-minutes."]}}